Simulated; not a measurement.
{"formula": "Y2In3Sn3", "space_group": "Pmmm", "property": "orbital make-up of the electronic states", "method": {"name": "r²SCAN, with Löwdin's projections of the states", "program": "our DFT code", "known_error": "In our tests on 61 crystals, our DFT code and VASP agreed within 0.05 eV on a centre and 1 point on a share nine times in ten, but another choice of orbitals often changes a share by 10 to 60% of itself, and typically moves a centre by 0.1 eV, or by 0.3 for an early metal's d and 0.7 for a metal's p."}, "notes": ["Our DFT code projects the states on free atoms' orbitals, made orthogonal by Löwdin's method, and our own script averages over energy, so counts and shares are approximate.", "A shell's centre is the mean energy of the middle 80% of its filled states, over all its element's atoms, and its marks are the means around their 10% and 90% points. Its count includes its share of the bonds, so a formally empty shell has one too.", "Energies are from the Fermi level, and states are counted down to −17 eV. A shell may have gaps between its marks, so its centre is a mean and needn't be a level. Weight in a distant band can pull a mark far out, and the centre too.", "Densities of states are of both spins, and are converged to about 5%, except beside narrow peaks and in dips. Those at the Fermi level are averaged over about 0.1 eV, so beside a steep edge they take in its tail.", "The rest of the states lies in shells that aren't named, such as most elements' outer s, or in no orbital, as between the atoms. Most metals' empty p shells aren't projected on, so their neighbours' counts and shares take in part of that weight.", "The d shell of Y is wide enough to take in part of the neighbours' states, so its weight in the filled states and at the Fermi level can be too high.", "These states are calculated without spin–orbit coupling, which would split In 5p and Sn 5p.", "The remaining notes are on the crystal's structure and ground state.", "r²SCAN puts grey tin, the reference for Sn, about 0.1 eV per atom too far below white tin, the metal (against the real difference in Mehl et al., arXiv:2010.07168). So a metal's formation energy can be about 0.1 eV too high for each Sn atom, as our fit to measured intermetallics also finds, with a wide scatter. That changes its energy above the hull only where elemental Sn is a competing phase."], "structure": {"cell": {"a": 4.697, "b": 4.743, "c": 9.08}, "sites": [["Y", "2q", 0, 0, 0.2531], ["In", "1e", 0, 0.5, 0], ["In", "2t", 0.5, 0.5, 0.247], ["Sn", "1b", 0.5, 0, 0], ["Sn", "1d", 0.5, 0, 0.5], ["Sn", "1g", 0, 0.5, 0.5]], "relaxed_in": "r²SCAN", "starting_structure": "a calculated one from the Materials Project"}, "values": {"filled_shells": {"Y 4d": {"electrons_per_atom": 2.3, "centre_eV": -2.59, "lower_mark_eV": -6.8, "upper_mark_eV": -0.5}, "In 5s": {"electrons_per_atom": 1.2, "centre_eV": -5.36, "lower_mark_eV": -8.9, "upper_mark_eV": -1.3}, "In 5p": {"electrons_per_atom": 1.9, "centre_eV": -3.45, "lower_mark_eV": -8.4, "upper_mark_eV": -0.6}, "Sn 5s": {"electrons_per_atom": 1.4, "centre_eV": -7.16, "lower_mark_eV": -9.7, "upper_mark_eV": -2.1}, "Sn 5p": {"electrons_per_atom": 2.5, "centre_eV": -3.1, "lower_mark_eV": -7.0, "upper_mark_eV": -0.8}}, "states_at_the_fermi_level_per_eV_per_atom": 0.43, "mean_states_per_eV_per_atom_in_ranges_from_the_fermi_level": {"−1.5 to 0 eV": 0.44, "−0.3 to 0 eV": 0.47, "0 to 0.3 eV": 0.43, "0 to 1.5 eV": 0.48}, "shares_at_the_fermi_level_percent": {"Y 4d": 27, "Sn 5p": 26, "In 5p": 25, "In 5s": 10, "Sn 5s": 7, "the rest": 4}, "states_at_the_fermi_level_per_eV_per_atom_of_its_element": {"Y 4d": 0.47, "In 5s": 0.12, "In 5p": 0.29, "Sn 5s": 0.078, "Sn 5p": 0.3}}, "ground_state": {"method": "r²SCAN", "program": "our DFT code", "energy_above_hull_meV_per_atom": 27, "magnetic_order": "none"}, "notes_on_the_results": {"notes": ["Within 1.5 eV of the Fermi level the density of states, per eV and atom and averaged over about 0.1 eV, is highest (0.64) at the upper end of that range. Within 1.5 eV of the Fermi level it is lowest (0.39) at −0.35 eV."]}, "run_times": {"this_property": ["Our DFT code, r²SCAN single point with density of states (8 atoms, 256 k-points, 1,568-point k-mesh for the density of states): 28 s on 16 vCPUs (AMD EPYC)."]}}